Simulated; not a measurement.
{"formula": "Ba2TaMoN5", "space_group": "Cmc2_1", "property": "electric field gradients and quadrupole couplings", "method": {"name": "r²SCAN", "program": "dft", "known_error": "In our tests on 74 crystals, 83 quadrupole couplings of various elements lay typically 10% from the measured ones, and within 25% four times in five, though small ones can be far off."}, "notes": ["The gradients are for atoms at rest. Vzz is the tensor's principal value of largest size. A coupling is the size of eQVzz/h, for the isotope's tabulated quadrupole moment Q (Stone, IAEA, INDC(NDS)-0833, 2021). A site's number counts its element's sites in the structure's order.", "Spin–orbit coupling is left out, which can move the gradients at and beside Ta. In our tests it moved some heavy elements' by next to nothing, and Bi's in Bi₂Se₃ by over half.", "The remaining notes are on the crystal's structure and ground state.", "The gap in r²SCAN is typically 20 to 30% too narrow, by our tests."], "caution": "Some of these results are doubtful; see the notes after them.", "values": {"sites": {"Ba1": {"Vzz_1e21_V_per_m2": -20.7, "asymmetry": 0.97, "isotope": "137Ba", "quadrupole_coupling_size_MHz": 118, "highest_NQR_line_MHz": 67.7}, "Ba2": {"Vzz_1e21_V_per_m2": 8.5, "asymmetry": 0.9, "isotope": "137Ba", "quadrupole_coupling_size_MHz": 48.5, "highest_NQR_line_MHz": 27.3}, "Ta": {"Vzz_1e21_V_per_m2": 22.9, "asymmetry": 0.84, "isotope": "181Ta", "quadrupole_coupling_size_MHz": 1756, "highest_NQR_line_MHz": 348}, "Mo": {"Vzz_1e21_V_per_m2": -8.44, "asymmetry": 0.6, "isotope": "95Mo", "quadrupole_coupling_size_MHz": 4.49, "highest_NQR_line_MHz": 1.27}, "N1": {"Vzz_1e21_V_per_m2": 1.67, "asymmetry": 0.07, "Vzz_axis": "at 74° to its shortest bond (to Mo)", "isotope": "14N", "quadrupole_coupling_size_MHz": 0.827, "highest_NQR_line_MHz": 0.636}, "N2": {"Vzz_1e21_V_per_m2": -1.01, "asymmetry": 0.59, "Vzz_axis": "at 68° to its shortest bond (to Ta)", "isotope": "14N", "quadrupole_coupling_size_MHz": 0.497, "highest_NQR_line_MHz": 0.446}, "N3": {"Vzz_1e21_V_per_m2": 2.37, "asymmetry": 0.43, "Vzz_axis": "along a", "isotope": "14N", "quadrupole_coupling_size_MHz": 1.17, "highest_NQR_line_MHz": 1.0}, "N4": {"Vzz_1e21_V_per_m2": -2.73, "asymmetry": 0.79, "Vzz_axis": "towards a neighbouring Ta", "isotope": "14N", "quadrupole_coupling_size_MHz": 1.35, "highest_NQR_line_MHz": 1.28}, "N5": {"Vzz_1e21_V_per_m2": -2.23, "asymmetry": 0.28, "Vzz_axis": "towards a neighbouring Mo", "isotope": "14N", "quadrupole_coupling_size_MHz": 1.1, "highest_NQR_line_MHz": 0.905}}}, "structure": {"cell": {"a": 3.35, "b": 15.751, "c": 11.41}, "sites": [["Ba", "4a", 0, 0.1168, 0], ["Ba", "4a", 0, 0.1358, 0.3551], ["Ta", "4a", 0, 0.2138, 0.6427], ["Mo", "4a", 0, 0.4417, 0.2312], ["N", "4a", 0, 0.0382, 0.6513], ["N", "4a", 0, 0.2932, 0.0395], ["N", "4a", 0, 0.3274, 0.2765], ["N", "4a", 0, 0.3282, 0.6722], ["N", "4a", 0, 0.4968, 0.3649]], "relaxed_in": "r²SCAN", "starting_structure": "a calculated one from the Alexandria database"}, "ground_state": {"method": "r²SCAN", "program": "dft", "energy_above_hull_meV_per_atom": 60, "magnetic_order": "none"}, "notes_on_the_results": {"notes": ["By Löwdin's projections, N3's p orbital along the axis of Vzz holds 1.35 electrons, and the two across it 1.39 each on average; N4's p orbital along the axis of Vzz holds 1.41 electrons, and the two across it 1.34 each on average; N5's p orbital along the axis of Vzz holds 1.33 electrons, and the two across it 1.32 each on average. These counts move charge from anions to cations, so they compare only between sites with like neighbours, and to about 0.03 electron. In our tests an imbalance of under 0.2 electron followed the gradient poorly.", "Where the asymmetry is near 1, Vzz's sign and axis say little."]}, "run_times": {"this_property": ["r²SCAN single point with electric field gradients (18 atoms, 144 k-points): 32 s on 4 vCPUs (AMD EPYC).", "r²SCAN single point (18 atoms, 144 k-points): 45 s on 4 vCPUs (AMD EPYC).", "Together these used 5.1 vCPU-minutes."]}}